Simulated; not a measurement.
{"title": "A matched pair for the selective deposition of SiO₂: Si(OH)(OtBu)₃, with no inhibitor, on Ru(0001) and on SiO₂", "precursor": "Si(OH)(OtBu)₃ [tris(tert-butoxy)(hydroxy)silane]", "series": ["Selective deposition: Si(OH)(OtBu)₃ [tris(tert-butoxy)(hydroxy)silane], with no inhibitor, on two surfaces. The first is each member in turn, and the second is amorphous SiO₂ with 4.1 OH per nm²", "Selective deposition: each precursor, with no inhibitor, on two surfaces. The first is bare Ru(0001), and the second is amorphous SiO₂ with 4.1 OH per nm²"], "method": "Plane-wave PAW DFT, on periodic slabs. Learned potentials quenched any glass and proposed the poses and paths, and r²SCAN+rVV10 refined the lowest, so it gives the structures, bond lengths and charges. The other functionals' energies are single points on those structures, with hybrids only where the slab has a gap. A lower pose or path may exist, and only a few sorts of first reaction were searched.", "known_errors": "Such calculations failed our test of whether they predict a measured selectivity. A kinetic rule, which we fixed beforehand, turned their energies into a call of growth on one surface, on the other, or with no selectivity. It was right for 22 of 50 published cases (44%), where always saying “no selectivity” is right for 25. Of the 25 selective cases it got 6 and had 3 backwards, and it called 9 of the other 25 selective. Where all the functionals agreed it was right for 19 of 38. On 24 further cases it got 11, as does that same guess. This tests the slabs, the energies and that rule together, and says nothing of any one energy's accuracy. The simpler comparisons of rates that are given here weren't tested themselves, and neither they nor the methods' agreement should be read as a forecast of whether or where a film grows. Each surface is one small, ideal patch, which is taken to stay as it is. A rate is that of the most reactive site that was found, however scarce, so a face with few such sites can seem as reactive as one with many. Steps, grain boundaries, dirt, later reactions, the precursor's decomposition in the gas and the growth of nuclei are left out, so a ratio of first steps' rates isn't a film's selectivity. This method's transition states missed our check against measurements: r²SCAN+rVV10 put 18 of 19, mostly of small molecules on silicon and metals, lower against the gas than experiments do, and was off by 0.38 eV on average (76% of their mean size, or 3.7 decades in a rate at 250 °C), and rev-vdW-DF2 by 0.30 eV (59%). A second check judged r²SCAN+rVV10's mean errors by pass marks that we fixed beforehand. Its measurements are mostly of small molecules, and its desorptions mostly of weakly bound ones, near 200 K. The 55 free-energy barriers to desorption from metals were 22% off, mostly too high, which passes, but is no better than guessing one value for all (rev-vdW-DF2 was 30% off, mostly too low, and misses). Without Au and Ag r²SCAN+rVV10's error is 32%, which would miss. The 31 on bare oxides and graphite were 18% off, which passes (rev-vdW-DF2 was 29% off, and misses). The 20 prefactors of desorption were 1.5 decades off, mostly too high, which only just passes, but is no better than guessing one value for all. The 16 free-energy barriers to a first reaction on metals were 26% off, mostly too low, which misses (rev-vdW-DF2 was 26% off, mostly too low, and misses). The 14 free-energy barriers to a layer's decomposition on metals were 51% off, mostly too high, which misses, and is no better than guessing one value for all (rev-vdW-DF2 was 50% off, and misses). The worst was four times too high, in a perfect layer that left its fragments no free site, and 3 more layers gave no value. The 10 chances that a precursor reacts at a collision were 4.2 decades off, too high in 8, which misses, and is no better than guessing one value for all (rev-vdW-DF2 was 4.0 decades off, too high in 8, and misses). About half of those references are our estimates from the dose that saturates a face, whereas the calculation is for its best site. The 12 chances that H₂ or CH₄ reacts at a collision with a metal were 1.6 decades off, too high in 12, which passes (rev-vdW-DF2 was 1.0 decades off, too high in 10, and passes). The 43 full layers' densities were 27% off, which misses. On metals the outcome was right for 42 of 43 molecules that react on heating, and 18 of 27 that leave whole, which misses. Another 5 of its slowest cases hadn't ended. No rate was checked for a precursor of Mo, Ru or Hf, on a native oxide, or for any precursor on a layer. The SiO₂ slab isn't in its lowest form. The values here count from the slab as it was prepared, unless they say otherwise.", "definitions": "Energies are electronic ones, in eV, with no zero-point term. A binding energy, a top and a reaction energy count from the surface and the molecule apart, and are negative where they lie lower. A reaction's top is its highest saddle, or what stands in for one, and its products may lie higher still. Its barrier is that top above the whole molecule's bound state, as it's given. No barrier was searched between that state and the gas or a path's start, so the desorption barrier is taken as the binding's size. A reaction's values are those of the site where its path was followed, and its product may lie lower at another. A table of the fastest reaction's rates takes each method's own fastest at each temperature. A star marks what is bound to the surface, and ·H a molecule or ligand that has taken up a hydrogen.", "rates": {"about": "Rates are by transition-state theory, from each named method's energies on r²SCAN+rVV10's structures, with a value for each temperature. The spread is the range of the methods' logarithms. rev-vdW-DF2 and optB88-vdW are close kin, so their agreement shows little. Gases are ideal, with their translation, rigid rotation, symmetry number and spin. Calculated vibrations are r²SCAN+rVV10's harmonic ones, of the whole molecule and of the surface's light atoms that it engages. A small imaginary one counts as real, and any under 50 cm⁻¹ is raised to that. Estimated vibrations come from a rule of ours, which turns a gas's rigid motions into soft vibrations and is fitted to calculated ones, so their prefactors are only typical ones. On 919 calculated states, most of them outside that fit, it misses the free energy's thermal part by 12% on average (about 13-fold in a rate at 280 °C), and by far more with bulky ligands, so it's shifted to match a like calculated state where there is one. Every site is taken to cover 0.2 nm², to match the calculated one, to ignore its neighbours and to trap each molecule that strikes it while it's empty. Desorption follows from that by detailed balance. “At once” marks a constant over kT/h, about 10¹³ s⁻¹, where this theory fails and no spread is given. A reaction's rate is how fast an unreacted site is converted for good, if that were its only reaction. A product can fall back until its by-product leaves, or until a further step uses it up, which is assumed to take a second. Only the time that a site spends unreacted is counted, so a rate can exceed that step's. An H atom that splits off an arriving molecule on a metal is assumed not to return. The rate includes the wait for a molecule, so it can't exceed the collisions, and methods that all reach that limit may still differ on the barrier. Tunnelling, other conformers and a weakly bound molecule's free gliding are left out, so the spread isn't the whole error. These are single steps on an ideal face, and not rates of growth.", "celsius": [150, 250, 350], "pressures_Pa": {"precursor": 10}}, "surfaces": {"Ru(0001)": {"is": "bare Ru(0001)", "work_function_eV": {"r²SCAN+rVV10": 5.15}}, "SiO₂": {"is": "amorphous SiO₂ with 4.1 OH per nm²", "note": "This is one patch of 1.5 nm² of one glass, whose sites differ from each other and from other patches'. It has strained small rings, and hollows about 5 Å deep.", "slab's_band_edges_from_the_vacuum_eV": {"r²SCAN+rVV10": {"highest_filled": -8.15, "lowest_empty": -1.93}, "HSE06-D3(BJ)": {"highest_filled": -9.09, "lowest_empty": -1.75}}}}, "precursor_on_the_clean_surfaces": {"Ru(0001)": {"cell": "1.01 nm², 64 atoms before the gas, 3×3 k-points and 540 eV", "doubts": ["Some of these results are doubtful; see the notes after them."], "whole_molecule": {"held_by": "1 bond between its O and the face's Ru", "shortest_distances_Å": {"its O to the face's Ru": 2.21}, "bader_charge_of_the_bound_molecule_e": -0.07, "binding_energy_eV": {"r²SCAN+rVV10": -1.77, "rev-vdW-DF2": -1.39, "optB88-vdW": -1.7, "spread": "0.38 eV (21%)"}, "vibrations": "calculated", "desorption": {"log10_prefactor_per_second_at_250_C": 18.3, "log10_rate_constant_per_second": {"r²SCAN+rVV10": [-2.4, 1.6, 4.3], "rev-vdW-DF2": [2.1, 5.3, 7.3], "optB88-vdW": [-1.5, 2.3, 4.8], "spread": [4.5, 3.7, 3.0]}}}, "fastest_reaction_by_r²SCAN+rVV10_at_250_C": {"equation": "Si(OH)(OtBu)₃ → C₁₂H₂₇O₄Si* + H*, by O–H scission", "doubts": ["Some of these results are doubtful; see the notes after them."], "sort": "scission of its O–H bond", "lengths_at_its_top_Å": {"O–H, parting": 1.31}, "bader_charge_of_the_gas's_atoms_at_its_end_e": -0.95, "barrier_eV": {"r²SCAN+rVV10": 0.45, "rev-vdW-DF2": 0.53, "optB88-vdW": 0.61, "spread": "0.16 eV (36%)"}, "top_eV": {"r²SCAN+rVV10": -1.32, "rev-vdW-DF2": -0.86, "optB88-vdW": -1.09, "spread": "0.46 eV (35%)"}, "reaction_energy_eV": {"r²SCAN+rVV10": -2.84, "rev-vdW-DF2": -2.23, "optB88-vdW": -2.47, "spread": "0.61 eV (21%)"}, "vibrations": "calculated and estimated", "log10_prefactor_per_second_at_250_C": 12.1, "notes_on_the_results": {"doubts": ["On its path the molecule comes near its periodic image, so the values include that contact.", "Its reaction energy is that of a lower form of the product, to which no way was calculated."]}}, "log10_rate_of_the_fastest_reaction_per_site_per_second": {"r²SCAN+rVV10": [4.2, 4.2, 4.1], "rev-vdW-DF2": [4.2, 4.2, 4.1], "optB88-vdW": [4.2, 4.2, 4.1], "spread": [0.0, 0.0, 0.0]}, "other_reactions": [{"equation": "Si(OH)(OtBu)₃ → Si(OH)(OtBu)₂* + OtBu*", "doubts": ["Some of these results are doubtful; see the notes after them."], "r²SCAN+rVV10": {"top_eV": -1.43, "reaction_energy_eV": -2.63}, "notes_on_the_results": {"doubts": ["On its path the molecule comes near its periodic image, so the values include that contact.", "Its reaction energy is that of a lower form of the product, to which no way was calculated."]}}, {"equation": "Si(OH)(OtBu)₃ → Si(OtBu)₃* + OH*", "doubts": ["Some of these results are doubtful; see the notes after them."], "r²SCAN+rVV10": {"top_eV": -0.93, "reaction_energy_eV": -2.1}, "notes_on_the_results": {"doubts": ["At 250 °C its product mostly falls back.", "Another proposed path, which might be lower, came to nothing in DFT.", "On its path the molecule comes near its periodic image, so the values include that contact.", "Its reaction energy is that of a lower form of the product, to which no way was calculated."]}}], "notes_on_the_results": {"doubts": ["The bound molecule comes within 2.6 Å of its periodic image, so its energy includes that contact."]}}, "SiO₂": {"cell": "1.45 nm², 101 atoms before the gas, 1×1 k-points and 540 eV", "whole_molecule": {"held_by": "2 hydrogen bonds between its O and the face's H", "shortest_distances_Å": {"its O to the face's H": 1.61}, "bader_charge_of_the_bound_molecule_e": 0.08, "binding_energy_eV": {"r²SCAN+rVV10": -1.54, "rev-vdW-DF2": -1.44, "optB88-vdW": -1.87, "HSE06-D3(BJ)": -1.63, "ωB97M-V": -1.57, "spread": "0.43 eV (28%)"}, "vibrations": "calculated", "desorption": {"log10_prefactor_per_second_at_250_C": 19.8, "log10_rate_constant_per_second": {"r²SCAN+rVV10": [2.5, 5.8, 8.0], "rev-vdW-DF2": [3.6, 6.7, 8.8], "optB88-vdW": [-1.4, 2.7, 5.4], "HSE06-D3(BJ)": [1.4, 4.9, 7.3], "ωB97M-V": [2.2, 5.6, 7.8], "spread": [5.0, 4.0, 3.4]}}}, "fastest_reaction_by_r²SCAN+rVV10_at_250_C": {"equation": "Si(OH)(OtBu)₃ → C₁₂H₂₇O₄Si* + H*, by O–H scission, opening one of the face's Si–O bonds", "doubts": ["Some of these results are doubtful; see the notes after them."], "sort": "scission of its O–H bond", "lengths_at_its_top_Å": {"O–H, parting": 1.16, "O–Si, parting": 1.85, "H–O, forming": 1.24, "O–Si, forming": 1.78}, "bader_charge_of_the_gas's_atoms_at_its_end_e": -0.14, "barrier_eV": {"r²SCAN+rVV10": 1.27, "rev-vdW-DF2": 1.26, "optB88-vdW": 1.32, "HSE06-D3(BJ)": 1.3, "ωB97M-V": 1.3, "spread": "0.06 eV (5%)"}, "top_eV": {"r²SCAN+rVV10": -0.26, "rev-vdW-DF2": -0.18, "optB88-vdW": -0.54, "HSE06-D3(BJ)": -0.33, "ωB97M-V": -0.26, "spread": "0.36 eV (138%)"}, "reaction_energy_eV": {"r²SCAN+rVV10": -1.61, "rev-vdW-DF2": -1.4, "optB88-vdW": -1.84, "HSE06-D3(BJ)": -1.61, "ωB97M-V": -1.69, "spread": "0.44 eV (27%)"}, "vibrations": "calculated", "log10_prefactor_per_second_at_250_C": 12.6, "notes_on_the_results": {"doubts": ["By r²SCAN+rVV10 at 250 °C its product mostly falls back, so its rate rests on the assumed further step, and would be higher if that is quicker.", "Its reaction energy is that of a lower form of the product, to which no way was calculated."]}}, "log10_rate_of_the_fastest_reaction_per_site_per_second": {"r²SCAN+rVV10": [-1.6, -2.0, -2.8], "rev-vdW-DF2": [-1.9, -3.7, -3.6], "optB88-vdW": [-2.2, -1.2, -0.5], "HSE06-D3(BJ)": [-2.0, -2.0, -2.6], "ωB97M-V": [-1.9, -1.3, -2.9], "spread": [0.6, 2.5, 3.1]}, "other_reactions": [{"equation": "O–H* + Si(OH)(OtBu)₃ → O–Si(OH)(OtBu)₂* + tBuOH", "r²SCAN+rVV10": {"top_eV": -0.19, "reaction_energy_with_the_by_product_in_the_gas_eV": -1.13}}, {"equation": "OH* + Si(OH)(OtBu)₃ → C₁₂H₂₇O₄Si* + H₂O", "r²SCAN+rVV10": {"top_eV": -0.05, "reaction_energy_with_the_by_product_in_the_gas_eV": -0.79, "the_same_with_the_product_settled_to_a_lower_form_which_the_rates_do_not_use_eV": -0.9}}, {"equation": "O–H* + Si(OH)(OtBu)₃ → O–Si(OtBu)₃* + H₂O", "r²SCAN+rVV10": {"top_eV": 0.05, "reaction_energy_with_the_by_product_in_the_gas_eV": -1.06}}]}}, "comparison": {"about": "These are calculated steps on ideal slabs, and no forecast of whether or where a film grows, even where the methods agree. A rule that we built on such steps called 22 of 50 published cases of selective deposition rightly (44%), where always saying “no selectivity” gets 25. What follows comes from the same states as the rates above. The precursor's uptake is how often an empty site gains it for at least a second. Where the bound molecule stays that long, every collision is assumed to count, less any that a calculated saddle before that state turns back. Otherwise it's the collisions times the chance of its likeliest reaction that leaves its central atom there. It has a range where a product can fall back or carry that atom off, or where the whole molecule, if it ignored its neighbours, would fill most sites but leaves within a second, as the further step that uses that state up takes a second or no time. Where r²SCAN+rVV10 has a by-product leave within that second, its calculated exit is the further step, and gives no range.", "log10_of_the_precursor's_uptake_on_Ru(0001)_over_that_on_SiO₂": {"r²SCAN+rVV10": ["0.0 to 4.1", "4.7 to 6.1", "5.1 to 6.9"], "rev-vdW-DF2": ["0.0 to 5.4", "5.5 to 7.8", "5.8 to 7.7"], "optB88-vdW": [0.0, "0.0 to 3.9", "2.9 to 4.6"], "spread": [5.4, 5.5, 3.1]}, "at_250_C": "By r²SCAN+rVV10, on Ru(0001) the precursor is taken up by reacting (Si(OH)(OtBu)₃ → C₁₂H₂₇O₄Si* + H*, by O–H scission), at about 10^4 s⁻¹. On SiO₂ the precursor is taken up by reacting (Si(OH)(OtBu)₃ → C₁₂H₂₇O₄Si* + H*, by O–H scission, opening one of the face's Si–O bonds), at about 10^-2 s⁻¹, or at about 10^-1 s⁻¹ if that product, which can fall back, is used up at once. Its calculated uptake is at least tenfold faster on Ru(0001) by r²SCAN+rVV10 and rev-vdW-DF2, but left undecided between the two by optB88-vdW. It's over 1 s⁻¹ on both by optB88-vdW."}, "run_times": {"about": "Measured hours of all the calculations that this pair draws on, most of which other records share. A card is a GPU.", "programs": ["dft", "dft", "PET-MAD-S 1.6.0", "simple-dftd3 1.7"], "r²SCAN+rVV10": {"core_hours": 866.75}, "rev-vdW-DF2": {"core_hours": 61.62}, "optB88-vdW": {"core_hours": 48.14}, "HSE06-D3(BJ)": {"core_hours": 31.75}, "ωB97M-V": {"core_hours": 101.41, "card_hours": 0.01}, "searches, and other runs": {"core_hours": 273.9, "card_hours": 0.14}}}